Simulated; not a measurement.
{"formula": "Ir3Sn7", "space_group": "Im-3m", "property": "surface energy and work function", "of": {"face": "(2 1 1)", "terminations": ["4 Sn, with 2 Sn at 0.96 Å beneath it as cut", "2 Sn, with Ir3Sn3 at 0.32 Å beneath it as cut"]}, "method": {"name": "r²SCAN on a slab", "program": "dft", "known_error": "In our r²SCAN tests, work functions were 0.2 eV too low on average and up to 0.7 (37 faces of 16 crystals), and five elements' mean surface energies within 21% of measurement; compounds' are untested."}, "notes": ["The surface stress is rough: in our test on one face of a metal, it went from 0.8 to 1.9 N/m with the mesh and the thickness.", "The cut breaks 31.2 Sn–Sn (2.78 to 3.61 Å), 13.8 Ir–Sn (2.76 to 2.79 Å) and 0.9 Ir–Ir (2.98 Å) bonds per nm², for the two new faces together.", "The slab's two sides differ, so its energy and stress are their means, and any pair of numbers is in the order of the terminations.", "The slab is bare and stoichiometric. A learned potential (PET-OMat) chose its cut and starting positions, from which r²SCAN relaxed it, with its middle held. A reconstruction may have been missed, and no other thickness was tried.", "The values leave out spin–orbit coupling.", "The remaining notes are on the crystal's structure and ground state.", "r²SCAN puts grey tin, the reference for Sn, about 0.1 eV per atom too far below white tin, the metal (against the real difference in Mehl et al., arXiv:2010.07168). So a metal's formation energy can be about 0.1 eV too high for each Sn atom, as our fit to measured intermetallics also finds, with a wide scatter. That changes its energy above the hull only where elemental Sn is a competing phase."], "structure": {"cell": {"a": 9.428}, "sites": [["Ir", "12e", 0.342, 0, 0], ["Sn", "12d", 0.25, 0, 0.5], ["Sn", "16f", 0.1648, 0.1648, 0.1648]], "relaxed_in": "r²SCAN", "starting_structure": "a measured one from the Crystallography Open Database", "slab": {"atoms": 60, "thickness_A": 11.5, "surface_cell": {"a": 8.17, "b": 13.33, "gamma": 90.0}}}, "values": {"mean_surface_energy_J_per_m2": 0.81, "work_function_eV": [4.39, 4.43], "mean_tensile_surface_stress_averaged_over_directions_N_per_m": 1.1, "outer_atoms_move_out_from_slab_middle_A": [{"Sn": 0.01}, {"Sn": -0.05}]}, "ground_state": {"method": "r²SCAN", "program": "dft", "energy_above_hull_meV_per_atom": 23, "magnetic_order": "none"}, "notes_on_the_results": {"notes": ["Another cut of this face gives 0.74 J/m².", "The remaining notes are on the crystal's structure and ground state.", "Spin–orbit coupling takes the ground state's density of states at the Fermi level from 0.09 to 0.18 per eV per atom."]}, "run_times": {"this_property": ["The learned potential PET-OMat, first guess at the structure, which DFT may not use (20 atoms): 10 s on 4 vCPUs (Intel Xeon).", "The learned potential PET-OMat, screening and relaxations of candidate slabs, 4 runs (at most 112 atoms): from 35 s (1 face) to 2.2 min (7 faces) on 16 vCPUs, summing to 4.4 min.", "r²SCAN relaxation in a fixed cell, 8 runs (cell with vacuum): from 60 s (40 atoms, 25 k-points, 7 steps) to 2.8 min (60 atoms, 15 k-points, 8 steps) on 16 vCPUs (AMD EPYC), summing to 14 min.", "r²SCAN single point, 12 runs: from 42 s (20 atoms, 504 k-points) to 3.0 min (20 atoms, 595 k-points) on 16 vCPUs (AMD EPYC), summing to 20 min.", "Together these used 10 vCPU-hours.", "These runs were for 8 cuts of its faces together."]}}